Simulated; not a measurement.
{"fragment": "AlH(CH3)", "formula": "AlCH4", "covered_by": "Me-amd*, 5 in the cell, or 2.5 a nm²", "abbreviations": {"Me-amd": "N,N'-dimethylacetamidinate, C4H9N2"}, "face": "Al₃Sc(111)", "about": "Part of a network of reactions for the thermal atomic layer deposition of Al3Sc on itself. The slab was cut from the crystal at rev-vdW-DF2's lattice (a = 4.094 Å), and is 7.3 Å thick, with its lowest 50% of atoms held and Al and Sc outermost. In rev-vdW-DF2 it had the lowest surface energy of 9 endings of 5 low-index faces that aren't polar, each in its smallest cell, at chemical potentials midway between those of the film's equilibria with its two neighbouring solids. In rev-vdW-DF2's tests of this slab with Cl, CO and an adatom, a finer k-mesh than the energies' moved an energy of adsorption by up to 0.03 eV (2.3%), a wider cell (where the site was the same) by 0.04 eV (2.8%), and more held layers by 0.11 eV (7.6%), where the percentages are of those energies' mean size.", "method": "Plane-wave PAW DFT in our DFT code. rev-vdW-DF2 made the structures and vibrations, from starts that learned potentials proposed, and r²SCAN+rVV10, optB88-vdW and RPBE are single points on those structures. optB88-vdW is close kin to rev-vdW-DF2, so their agreement shows little. RPBE has no dispersion, so it binds large fragments too weakly, to the slab and to each other. A star marks what is adsorbed. Energies are electronic, with no zero-point energy unless they say so. PET-MAD ran with D3 dispersion. The slab is Al84Sc28, with its lowest 56 atoms held, in a cell of 2.03 nm² by 25 Å, with a dipole correction. Its k-mesh is 2×2 shifted for structures and 2×2 shifted for energies, which are extrapolated from a Gaussian smearing of 0.2 eV. Each energy had a search for lower electronic states. rev-vdW-DF2's also tested for a magnet, and the other methods have spin only where it found one. In a bond or a structure the slab's atoms are marked (s) and the layer's (l), and z is from the slab's highest atom under the layer alone. Atoms count as bonded within 1.22 times the sum of their covalent radii plus 0.1 Å, and hollows of different stacking aren't told apart. Wavenumbers are with the slab held still, so by the reduced mass the stretch of a bond to one of its atoms is too low, by up to about half where that atom is much the lighter. The layer is held still too, so the stretch of a heavy atom's bond to one of its light atoms can be several times too low. The layer's copies are spectators, and whatever the equation names is added to them. Every structure has that same count, which stay whole on the slab but are arranged anew, and its energy is taken against the layer alone, as its own search arranged it, which needn't be the lowest way. What is added can squeeze the spectators into the rest of a small cell, which can cost more than on a wide face at this coverage. Only a metal atom that is added, bare or in a complex, may bond to spectators, and not if one of its ligands is their like. Any other bond to one counts as another species, and so as another step. Whether such a layer would form, or last at a process's temperature, isn't tested here.", "the_layer_alone_in_rev-vdW-DF2": {"copies_by_their_bonds": {"N to 1 Al; N to 1 Sc": 2, "C to 1 Al and 1 Sc; N to 1 Al and 1 Sc (×2)": 2, "C to 1 Sc; N to 1 Al and 1 Sc (×2)": 1}}, "known_errors": ["Against 9 binding energies of H, O and small molecules on Ru, Rh and Ir, derived from measurements, the mean absolute error was 0.33 eV (29% of the mean size) in rev-vdW-DF2, 0.49 (43%) in r²SCAN+rVV10, 0.33 (29%) in optB88-vdW and 0.29 (25%) in RPBE. In rev-vdW-DF2, all of them were too strong. RPBE's error is mostly that of NH₃ and two alkanes, which it binds too weakly or not at all. In rev-vdW-DF2, 7 differences between them of over 0.2 eV (0.61 on average) were 25% off, and 100% had the right sign. So rev-vdW-DF2 missed our pass mark (0.2 eV and 25%, with differences under 50% off and 85% right in sign). Trends between faces are barely tested. No measured case had a halogen, a precursor or a large ligand, or was on Mo or a compound.", "In all 26 whole reactions that were checked against tabulated enthalpies (of metal halides, carbonyls and RuO₄), all four methods put the way from the gaseous precursor to the film too far uphill, by a mean 1.6 to 1.9 eV a molecule (47% to 57% of the mean size). Their spread doesn't show this error, and how it's shared among the steps is unknown.", "That check is of clean faces. Among spectators only two values were checked, water's binding among O on Ru and CO's barrier to burning among O on Rh (with 0.44 of a layer, against the measured 0.5), and the mean absolute error was 0.18 eV (20% of the mean size) in rev-vdW-DF2, 0.33 (37%) in r²SCAN+rVV10, 0.18 (21%) in optB88-vdW and 0.27 (30%) in RPBE. These are too few for a pass.", "A lower arrangement may exist. A fragment that is no step's reactant has seldom had such a start.", "Of 161 random states and tops on covered faces, a search twice as long from another seed found one lower by over 0.1 eV for 29 (18%), by 1.12 eV at most, and only a higher one for 25. It found one for 1 of the 2 that had none.", "In 14 random cases with no spin in the narrower cells, VASP's r²SCAN+rVV10 gave the saddles' heights over their two ends within 0.008 eV of this program's on average (1.0% of their mean size), and 0.04 eV at worst."], "search": "The learned potential PET-MAD relaxed 70 starts, and then 32 changes to the lowest. Some were set aside, as it broke up (2 starts). Another learned potential relaxed the lowest again. DFT relaxed 4 of the proposed structures.", "reaction": "Al(solid) + CH4(g) → AlH(CH3)*", "its_energy_eV": {"covered": {"rev-vdW-DF2": -0.18, "r²SCAN+rVV10": -0.17, "optB88-vdW": -0.34, "RPBE": 0.56, "range": "0.90 eV, 288% of their mean size (0.17 eV without RPBE)", "signs": "differ, but only by RPBE's"}, "clean": {"rev-vdW-DF2": -0.32, "r²SCAN+rVV10": -0.3, "optB88-vdW": -0.45, "RPBE": 0.06}}, "rise_from_the_clean_face_eV": {"rev-vdW-DF2": 0.15, "r²SCAN+rVV10": 0.13, "optB88-vdW": 0.11, "RPBE": 0.5, "range": "0.39 eV, 175% of their mean size (0.04 eV without RPBE)", "signs": "agree"}, "in_rev-vdW-DF2": {"bonded": "Al to 2 Al and 1 Sc; H to 1 Sc", "bonded_on_the_clean_face": "Al to 2 Al and 1 Sc; H to 1 Sc", "bonds_to_the_slab_Å": {"Al1–Al(s)": [2.67, 2.69], "Al1–Sc(s)": [2.7], "H6–Sc(s)": [2.04]}, "own_bonds_Å": {"Al1–C2": 1.98, "C2–H3": 1.1, "C2–H4": 1.1, "C2–H5": 1.1, "Al1–H6": 1.69}, "bader_charge_e": -0.35, "bader_charges_e": {"Al1": 1.15, "C2": -0.69, "H3": -0.02, "H4": -0.01, "H5": -0.01, "H6": -0.76}, "work_function_eV": {"the_layer_alone": 2.73, "with_it": 2.83}, "wavenumbers_cm-1": "74 111 123 153 168 226 463 610 625 635 1078 1159 1398 1398 1449 2923 2993 3005", "to_the_nearest_spectators_Å": ["H3–H(l) 2.26", "Al1–H(l) 2.72", "Al1–H(l) 2.93"], "structure_Å": "Al1 0.00 0.00 1.71; C2 -0.25 0.66 3.56; H3 -0.77 1.63 3.59; H4 0.71 0.78 4.07; H5 -0.85 -0.06 4.15; H6 0.53 -1.60 1.61; Sc(s) 0.50 -1.57 -0.43; Al(s) 1.18 1.34 -0.28; Al(s) -1.57 0.34 -0.45; H(l) -1.01 3.59 2.49; H(l) 2.56 0.01 2.61; H(l) -2.86 -0.27 2.26"}, "notes": ["Some of the clean face's values are from a cell of another width."], "doubts": ["Some of these results are doubtful; see the notes after them."], "notes_on_the_results": {"doubts": ["In rev-vdW-DF2 1 of 5 starts of AlH(CH3)* on the clean face didn't stay as they were. The lowest of those became Al(CH3)* + H*, 0.14 eV above the given state, which may be short-lived."]}, "run_times": ["a search for a fragment's layers with the learned potential PET-MAD (247 atoms): 7,625 s on 16 vCPUs (AMD EPYC).", "anneals by molecular dynamics, and relaxations with a learned potential, and not DFT (187 atoms): 129 s on one shared H100.", "relaxations with a learned potential, and not DFT, 2 runs (187 to 193 atoms): 2 to 3 s each on one shared H100.", "rev-vdW-DF2 relaxation of a slab in our DFT code, 8 runs (187 to 193 atoms): 160 to 661 s each on 16 vCPUs (AMD EPYC).", "rev-vdW-DF2 single point on a slab in our DFT code, with a search for lower electronic states, 4 runs (187 to 193 atoms): 49 to 371 s each on 16 vCPUs (AMD EPYC, Intel Xeon).", "a search for a fragment's poses with the learned potential PET-MAD (118 atoms): 247 s on 16 vCPUs (AMD EPYC).", "a search for a fragment's poses among spectators with the learned potential PET-MAD (193 atoms): 999 s on 16 vCPUs (AMD EPYC).", "r²SCAN+rVV10 single point on a slab in our DFT code, with a search for lower electronic states, 2 runs (187 to 193 atoms): 136 to 151 s each on 16 vCPUs (AMD EPYC).", "optB88-vdW single point on a slab in our DFT code, with a search for lower electronic states, 2 runs (187 to 193 atoms): 72 to 100 s each on 16 vCPUs (AMD EPYC).", "RPBE single point on a slab in our DFT code, with a search for lower electronic states, 2 runs (187 to 193 atoms): 41 to 47 s each on 16 vCPUs (AMD EPYC, Intel Xeon).", "rev-vdW-DF2 force constants of an adsorbate by finite differences in our DFT code (193 atoms): 761 s on 16 vCPUs (AMD EPYC)."]}